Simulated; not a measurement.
{"formula": "Rh3Pb2S2", "space_group": "R-3m", "property": "optical response and colour of a metal", "method": {"name": "r²SCAN", "program": "dft", "known_error": "In our tests on 21 metals, its reflectance near 633 nm missed the measured one by 4 percentage points in the median, but by 19 to 28 in copper, TiN and AuAl₂, and in an earlier test by 38 in VN."}, "notes": ["The spectrum is that of independent particles, without local fields or spin–orbit coupling. The free electrons' damping isn't calculated, but taken as 0.1 eV. The transitions between bands are smeared by 0.1 eV, and their lifetimes, which would smooth peaks and dips, are left out.", "A reflectance is a flat surface's at normal incidence, and the colour is that of its mirror reflection in daylight. They and ε are means over polarisations. The film is free-standing and has that mean ε, and the sunlight is AM1.5G. The sphere is far smaller than the wavelength, and a value for a range is a mean over photon energy. The dip is the lowest clear local minimum from 390 to 750 nm, and its place is only rough.", "The lowest plasmon is taken as the first energy at which ε₁ rises through zero with an ε₂ under 2, or under 5 if that zero is sharp. The strongest peak of energy loss can lie far higher. Over 8 eV ε₁ often grazes zero, so the plasmon can be many eV wide, and another zero could have counted. Its energy hasn't been tested against measurement."], "values": {"unscreened_plasma_energy_of_free_electrons_eV": 2.76, "least_unscreened_plasma_energy_over_polarisations_eV": 2.64, "polarisation_of_plasmon_and_onset": "none, as they are those of the mean ε", "lowest_plasmon_eV": 18.26, "interband_onset_eV": null, "reflectance_percent": {"450 nm": 44, "550 nm": 43, "633 nm": 49, "650 nm": 50}, "permittivity_at_633_nm": {"ε1": -1.2, "ε2": 15}, "dip_in_reflectance": {"wavelength_nm": 540, "reflectance_percent": 43}, "interband_ε2": {"0.5 eV": 21, "0.75 eV": 18, "1 eV": 37, "1.25 eV": 38, "1.5 eV": 25, "2 eV": 14, "3 eV": 14, "5 eV": 7.3}, "plasmonic_quality_−ε1/ε2_at_633_nm": 0.08, "colour_CIELAB": {"L*": 72, "a*": 4, "b*": 0, "C*": 4}, "sunlight_absorbed_by_an_opaque_piece_percent": 48, "daylight_through_a_10_nm_film_percent": 34, "width_of_hyperbolic_range_eV": 0.0, "absorption_of_a_small_sphere_in_water_um2_per_um3": {"400 to 700 nm": 14, "700 to 1350 nm": 5.0}, "mean_interband_ε2_from_800_to_2500_nm": 28}, "structure": {"cell": {"a": 5.746, "c": 13.972}, "sites": [["Rh", "9d", 0.5, 0, 0.5], ["Pb", "3a", 0, 0, 0], ["Pb", "3b", 0, 0, 0.5], ["S", "6c", 0, 0, 0.2824]], "relaxed_in": "r²SCAN", "starting_structure": "a calculated one from the Materials Project"}, "ground_state": {"method": "r²SCAN", "program": "dft", "energy_above_hull_meV_per_atom": 0, "magnetic_order": "none"}, "notes_on_the_results": {"notes": ["The free electrons' plasma energy is 2.76 eV (2.8 across c and 2.6 along c). The mean ε₁ first rises through zero at 0.55 eV, but with an ε₂ of 21 that is too damped to count as a plasmon. The lowest zero that is sharp, or has little loss, is the plasmon at 18.26 eV.", "Up to 8 eV, the mean ε₂ of the transitions between bands has local peaks of 42 at 1.2 eV and 15 at 3.2 eV. It is already over 1 at 0.3 eV, the lowest energy that is looked at, so no onset is given. A clear window, in which it stays under 1 just above the plasmon, is looked for only where the plasmon lies under 5 eV.", "At 633 nm, by axis, ε is −4.7 + 19i across c and 5.9 + 7.2i along c. Depending on the polarisation, it reflects 58% across c and 30% along c, a contrast of 28 points.", "The absorption of a small sphere of it in water has no strong, clear peak between 0.5 and 5 eV, but rises to 75 μm² per μm³ by 5 eV. The sphere's plasmon needs ε₁ near −3.5 and a small ε₂.", "From 1.30 eV to 2.22 eV, ε₁ is negative for one polarisation and positive for another, and that is the widest of several such stretches. But to count as hyperbolic it has to be larger in size than ε₂ in both, and no such range is 0.05 eV wide. Within that stretch it comes nearest at 1.96 eV, where ε is −4.7 + 19i across c and 6.0 + 7.2i along c."]}, "run_times": {"this_property": ["r²SCAN single point with independent-particle optics (7 atoms, 448 k-points, 55 empty bands): 40 min on 4 vCPUs (AMD EPYC)."]}}